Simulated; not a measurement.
{"reaction": "[MoCl₂(OH)₃(H₂O)]⁻ + H⁺ + e⁻ ⇌ [MoCl₂(OH)₂(H₂O)₂]⁻", "what": "Reduction of Mo(IV) with 2 × chloride, at a net charge of −1, to Mo(III), with a proton for each electron", "ligand": {"name": "chloride", "as_a_neutral_molecule": "HCl", "SMILES_without_its_movable_protons,_and_with_its_donors_numbered": "[Cl-:1]"}, "about": "An equilibrium in water at 25 °C and infinite dilution, of the sort that decides what wet etches, cleans and polishes dissolve and keep in solution. A complex here has one central atom, and is given in its lowest form found, with whatever number of bound waters that has. Ions and ligands are crossed to fill series, so many of these species would really precipitate, polymerise or react further, or form too slowly to be seen, and none of that is considered.", "series": ["Reduction of M(IV) with 2 × chloride, at a net charge of −1, to M(III), with a proton for each electron", "Reduction of Mo(IV) with 2 × L, at a net charge of −1, to Mo(III), with a proton for each electron", "Reduction of Mo(IV) with n × chloride, at a net charge of −1, to Mo(III), with a proton for each electron", "Reduction of Mo(IV) with 2 × chloride, at a net charge of q, to Mo(III), with a proton for each electron"], "method": {"solvent": "There are two models of the water, both inside a continuum. The fuller one gives each solute 12 explicit outer waters, beyond any that are bound to its centre. The other has no outer waters. The continuum has no hydrogen bonds, and hydrates small or highly charged ions too weakly, so without outer waters a reaction that neutralises charge is often too favourable by many powers of ten.", "structures": "The learned potential OrbMol-v2, with a cheap continuum and corrections from DFT, searched the number of bound waters, the donors, the protons' places, the shape and the conformation. The lowest forms were then relaxed in B3LYP-D4 by PySCF, in C-PCM water with SMD's radii, with def2-SVP on H to F, def2-TZVP on heavier atoms (less the main groups' f functions), and diffuse functions on N, chalcogens and halogens. They were ranked by their free energy in ωB97M-V, the main method, less 8 kJ/mol for each bound water, which is our estimate of its gain from outer waters. The lowest was given outer waters, as were any close second and any likely form with one or two more bound waters, which may last only among outer ones. The lowest of those was then taken, by that method and the potential's vibrations, or by DFT's own where those were in doubt. It's used in every method. The model with no outer waters uses the form from which that cluster was begun, which needn't be its own lowest. Except under its clusters, a species is described below as it is with no outer waters.", "outer_waters": "The learned potential searched about 250 arrangements of the outer waters on that form, and B3LYP-D4 relaxed the whole of the likeliest cluster in which the solute keeps its protons and ligands. Its vibrations are from one-sided differences of DFT's forces, less the potential's estimate of their anharmonic error. A solute X has the chemical potential of X(H₂O)₁₂, less that of (H₂O)₁₂ at a twelfth of the liquid's concentration. One minimum so stands for the liquid's many arrangements. Bound waters may come off as it relaxes, which leaves more than 12 outer ones, and those further ones are subtracted at water's own chemical potential. The solute's conformation isn't searched again among the waters, so it may keep an inner hydrogen bond that they would really open. A free ligand, or an ion with only water's ligands, usually has the mean of two or three independent searches. Any CCSD(T) value with outer waters is ωB97M-V's, plus what CCSD(T) changes in the reaction without them, in which each proton is for this counted as H₃O⁺ less H₂O. There is none if a species has another form among the waters.", "free_energies": "All methods share the terms for nuclear motion: a rigid rotor with B3LYP-D4's unscaled harmonic vibrations, from differences of its forces, with Grimme's free-rotor entropy for modes under about 100 cm⁻¹. Small imaginary wavenumbers, which waters' nearly free turns often give, count as real. The terms include the spin's multiplicity and the symmetry number, which for a complex and its clusters is that of its donors on the nearest ideal polyhedron, halved if it's chiral and its ligand isn't. A linear complex has the whole molecule's, if that is larger. Other forms, conformers and orbital degeneracy aren't counted. Solutes are at 1 mol/L, and water is the pure liquid.", "stand_ins": "So it searched again, with a closed-shell element standing in for the centre, for the forms and outer waters of [MoCl₂(OH)₃(H₂O)]⁻, and for the forms and outer waters of [MoCl₂(OH)₂(H₂O)₂]⁻. DFT relaxed both results with the real element, and the second was taken if it was clearly lower or a new form.", "energies": "Final energies are single points by PySCF, in the def2-TZVPD basis with density fitting, in SMD's continuum of water at 25 °C, with SMD18's radii for Br and I and at least 2 Å for each metal. Elements past Kr have def2's scalar-relativistic core potentials, and there is no other relativity, no spin–orbit coupling and no counterpoise correction. The second continuum is C-PCM, with 1.2 times the van der Waals radii (1.32 Å for H, and at least 2.4 Å for metals) and no surface tensions. The values in a vacuum are on the same structures. There most ions with two or more negative charges don't bind their last electrons, which only the basis holds in. Open shells are unrestricted. Several fillings of the centre's open shell were tried where its levels lie close.", "water": "With outer waters, a water molecule's chemical potential is the step from (H₂O)₁₂ to (H₂O)₁₃, by the means of about 16 searches of each. Without them, it's that of one molecule in the continuum, at 55.34 mol/L.", "electrons": "The electron is at the standard hydrogen electrode, with H₂ gas at 1 bar calculated in the same method.", "properties": "Charges, spins and Wiberg's bond orders are of ωB97M-V's orbitals in SMD, in intrinsic atomic orbitals that are built on the free atoms' Hartree–Fock orbitals. The frontier levels are that calculation's too, where the lowest empty one is often a diffuse state, and the dipole is about the centre of mass.", "tests": "Of 464 species that were searched again with twice the starts, 13 came out over 14 kJ/mol lower with outer waters, which is 2.5 powers of ten in a constant, and 13 as much higher. The largest fall was 25 kJ/mol. Of 925 searches of outer waters on ions that had several, 1 ended over 25 kJ/mol above their middle one, or the lower of two. Such a stray is left out, but wouldn't be noticed in a complex with a ligand, which nearly always has only one. In 189 reactions with no outer waters, ωB97M-V/def2-QZVPPD was 2.9 kJ/mol from the main method on average (4.2% of their free energies' mean size). In 189 reactions with no outer waters, ωB97M-V by Psi4 was 0.9 kJ/mol from the main method on average (1.3% of their free energies' mean size).", "runs": "The runs below include those on rival forms, whose warnings needn't apply to the forms that are used."}, "results": [{"model": "with 12 outer waters", "equation": "[MoCl₂(OH)₃(H₂O)]⁻ + H⁺ + e⁻ ⇌ [MoCl₂(OH)₂(H₂O)₂]⁻", "known_error": "Against 76 potentials that were measured, or follow from measured constants, ωB97M-V's values with 12 outer waters were 0.20 V off on average (34% of their mean size), with a mean error of +0.12. The other methods' average misses were: PBE0-D3(BJ) 0.19, r²SCAN-D4 0.31, CCSD(T) 0.08 (on 12). Between like-charged cases that differ only in the ion or the ligand, the 104 changes were off by 35% of their measured mean size, and 96% of the 83 of 0.2 V or more had the right sign. Within one oxidation state, the 46 changes were off by 14% of their measured mean size, and 100% of the 35 of 0.2 V or more had the right sign. The check of ωB97M-V, whose marks were 0.3 V, 50% and 85%, was passed. For the 6 with this case's charges, the mean error was +0.17, with a standard deviation of 0.39. For the 6 with this ligand, the mean error was +0.02, with a standard deviation of 0.19. Too few have this ion to give an error for those.", "scatter": "Independent searches of one solute's outer waters scatter by about 6 kJ/mol, which here is a standard deviation of about 0.08 in the value.", "standard potential against the hydrogen electrode, in V": {"ωB97M-V": 0.07, "PBE0-D3(BJ)": 0.02, "r²SCAN-D4": -0.28}, "agreement": "The 3 methods differ in sign, and span 0.35. They share the structures and the model of the water, whose errors aren't in that spread."}, {"model": "with no outer waters", "equation": "[MoCl₂(OH)₃(H₂O)]⁻ + H⁺ + e⁻ ⇌ [MoCl₂(OH)₂(H₂O)₂]⁻", "known_error": "Against 76 potentials that were measured, or follow from measured constants, ωB97M-V's values with no outer waters were 0.47 V off on average (83% of their mean size), with a mean error of +0.43. The other methods' average misses were: PBE0-D3(BJ) 0.36, r²SCAN-D4 0.27, LC-ωPBE-D3(BJ) 0.44, CCSD(T) 0.29 (on 12). Between like-charged cases that differ only in the ion or the ligand, the 104 changes were off by 29% of their measured mean size, and 99% of the 83 of 0.2 V or more had the right sign. Within one oxidation state, the 46 changes were off by 18% of their measured mean size, and 100% of the 35 of 0.2 V or more had the right sign. The check of ωB97M-V, whose marks were 0.3 V, 50% and 85%, was missed. For the 6 with this case's charges, the mean error was +0.29, with a standard deviation of 0.45. For the 6 with this ligand, the mean error was +0.51, with a standard deviation of 0.38. Too few have this ion to give an error for those.", "standard potential against the hydrogen electrode, in V": {"ωB97M-V": -0.28, "PBE0-D3(BJ)": -0.41, "r²SCAN-D4": -0.69, "LC-ωPBE-D3(BJ)": -0.24}, "agreement": "The 4 methods agree in sign, and span 0.45, or 161% of ωB97M-V's value. They share the structures and the model of the water, whose errors aren't in that spread.", "in_another_continuum": {"ωB97M-V in C-PCM": -0.37}}], "change_per_unit_of_pH_V": -0.059, "free_energy's_parts_kJ_per_mol, with H₂ as the reductant": {"ωB97M-V energy in a vacuum": 101.6, "ωB97M-V SMD solvation": -89.8, "B3LYP-D4 nuclear motion, with spin and symmetry": 15.2, "total with no outer waters": 27.0, "ωB97M-V change to the model with outer waters": -34.0, "total with 12 outer waters": -7.0}, "species": [{"species": "[MoCl₂(OH)₃(H₂O)]⁻", "spin": "triplet", "spins_tried": ["triplet", "singlet"], "ωB97M-V_⟨S²⟩": 2.011, "coordination_number": 6, "shape": "distorted octahedral", "opposite_each_other": ["Cl and Cl", "H₂O and OH", "OH and OH"], "bonds_to_the_centre": [{"donor": "Cl", "B3LYP-D4_lengths_Å": [2.454, 2.463], "ωB97M-V_bond_orders": [0.53, 0.5]}, {"donor": "OH", "B3LYP-D4_lengths_Å": [1.922, 1.965, 1.966], "ωB97M-V_bond_orders": [0.85, 0.73, 0.73]}, {"donor": "H₂O", "B3LYP-D4_lengths_Å": [2.332], "ωB97M-V_bond_orders": [0.21]}], "ωB97M-V_charges_e": {"Mo": 1.52, "Cl, on average": -0.62, "OH, on average": -0.47, "H₂O": 0.13}, "ωB97M-V_spin_on_the_centre": 1.88, "most_positive_proton": {"on": "O", "ωB97M-V_charge_e": 0.428, "B3LYP-D4_bond_length_Å": 0.971}, "ωB97M-V_levels_eV": {"highest filled": -8.244, "lowest empty": 0.525}, "ωB97M-V_dipole_D": 6.3, "ωB97M-V_SMD_solvation_energy_kJ_per_mol": -273.2, "B3LYP-D4_zero_point_energy_kJ_per_mol": 174.1, "symmetry_number": 2, "searched": {"relaxations by the learned potential": 528, "constitutions ranked by DFT": 26, "forms that DFT began to relax": 27}, "other_forms": [{"form": "[MoCl₂(OH)₃]⁻", "spin": "triplet", "shape": "trigonal bipyramidal", "donors": {"Cl": 2, "OH": 3}, "free_energy_above_it_with_no_outer_waters_kJ_per_mol": {"ωB97M-V": -8.9, "PBE0-D3(BJ)": -15.9, "r²SCAN-D4": -9.6, "LC-ωPBE-D3(BJ)": -11.9}}, {"form": "[MoOCl₂(OH)(H₂O)]⁻", "spin": "singlet", "shape": "trigonal bipyramidal", "donors": {"Cl": 2, "OH": 1, "O": 1, "H₂O": 1}, "free_energy_above_it_with_no_outer_waters_kJ_per_mol": {"ωB97M-V": 18.3, "PBE0-D3(BJ)": 31.2, "r²SCAN-D4": 49.6, "LC-ωPBE-D3(BJ)": 35.4}}], "B3LYP-D4_harmonic_wavenumbers_cm⁻¹": "106 108 119 124 177 180 192 200 227 233 255 266 277 376 404 434 469 534 566 607 621 742 751 780 1554 3731 3744 3753 3754 3826", "B3LYP-D4_atoms_Å": "Mo 0.000 0.000 0.000; Cl 2.399 -0.173 0.533; Cl -2.387 0.189 -0.535; O -0.268 -1.810 0.588; O 0.293 2.198 -0.721; O -0.259 1.042 1.647; O 0.438 -0.216 -1.904; H 0.539 -2.251 0.905; H 0.066 2.338 -1.655; H -0.225 2.848 -0.218; H 0.556 1.203 2.149; H 1.389 -0.300 -2.085", "forms_compared_with_outer_waters": {"about": "Each is from its own search, and as DFT left it. Their free energies are by ωB97M-V and the learned potential's vibrations, and are unsure by about 10 kJ/mol. ", "forms": [{"form": "[MoCl₂(OH)₃(H₂O)]⁻", "spin": "triplet", "shape": "octahedral", "donors": {"Cl": 2, "OH": 3, "H₂O": 1}, "free_energy_kJ_per_mol": 0}, {"form": "[MoCl₂(OH)₃]⁻", "spin": "triplet", "shape": "trigonal bipyramidal", "donors": {"Cl": 2, "OH": 3}, "free_energy_kJ_per_mol": 15}]}, "its_clusters_with_outer_waters": [{"hydrogen_bonds_given_to_the_outer_waters": 4, "hydrogen_bonds_taken_from_them": 6, "ωB97M-V_charge_on_them_e": -0.14, "B3LYP-D4_bonds_to_the_centre_Å": {"Cl": [2.461, 2.473], "OH": [1.899, 1.951, 2.006], "H₂O": [2.315]}, "ωB97M-V_chemical_potential_less_that_with_no_outer_waters_kJ_per_mol": 3.3}], "the_first_cluster's_B3LYP-D4_atoms_Å": "Mo 0.000 0.000 0.000; Cl 2.440 0.062 0.320; Cl -2.464 -0.013 -0.203; O -0.086 -1.801 0.598; O 0.102 2.216 -0.659; O -0.219 0.972 1.741; O 0.206 -0.205 -1.929; H 0.740 -2.228 0.937; H 0.087 2.390 -1.624; H -0.558 2.848 -0.262; H 0.599 1.372 2.079; H 1.054 0.109 -2.321; O 2.233 -2.847 1.713; H 2.692 -2.040 1.415; H 1.985 -2.658 2.653; O 2.246 1.138 -3.308; H 1.536 1.803 -3.416; H 2.944 1.613 -2.799; O -3.688 1.578 -2.702; H -3.416 1.106 -1.889; H -3.320 2.487 -2.576; O 1.370 -2.304 4.259; H 0.581 -1.720 4.119; H 1.997 -1.765 4.766; O -1.399 0.577 -3.984; H -2.267 0.860 -3.615; H -0.904 0.202 -3.211; O -2.325 2.465 2.475; H -1.558 1.871 2.250; H -2.095 2.865 3.327; O -0.073 2.847 -3.452; H -0.575 2.072 -3.827; H 0.143 3.430 -4.196; O -0.843 -0.789 3.748; H -1.142 -0.238 4.487; H -0.641 -0.151 3.018; O -2.428 4.015 -2.342; H -2.257 4.045 -1.376; H -1.581 3.699 -2.723; O 2.447 3.538 0.094; H 1.628 3.042 -0.136; H 2.766 3.112 0.904; O 4.137 2.593 -1.871; H 3.568 2.977 -1.158; H 4.434 3.354 -2.392; O -1.670 3.981 0.352; H -1.227 4.787 0.658; H -1.995 3.522 1.173"}, {"species": "[MoCl₂(OH)₂(H₂O)₂]⁻", "spin": "quartet", "spins_tried": ["quartet"], "ωB97M-V_⟨S²⟩": 3.761, "coordination_number": 6, "shape": "octahedral", "opposite_each_other": ["Cl and H₂O", "Cl and OH", "H₂O and OH"], "bonds_to_the_centre": [{"donor": "Cl", "B3LYP-D4_lengths_Å": [2.459, 2.517], "ωB97M-V_bond_orders": [0.55, 0.45]}, {"donor": "OH", "B3LYP-D4_lengths_Å": [2.045, 2.054], "ωB97M-V_bond_orders": [0.61, 0.57]}, {"donor": "H₂O", "B3LYP-D4_lengths_Å": [2.242, 2.272], "ωB97M-V_bond_orders": [0.26, 0.24]}], "ωB97M-V_charges_e": {"Mo": 1.28, "Cl, on average": -0.67, "OH, on average": -0.62, "H₂O, on average": 0.15}, "ωB97M-V_spin_on_the_centre": 2.8, "most_positive_proton": {"on": "O", "ωB97M-V_charge_e": 0.435, "B3LYP-D4_bond_length_Å": 0.972}, "ωB97M-V_levels_eV": {"highest filled": -7.276, "lowest empty": 0.607}, "ωB97M-V_dipole_D": 13.74, "ωB97M-V_SMD_solvation_energy_kJ_per_mol": -363.0, "B3LYP-D4_zero_point_energy_kJ_per_mol": 198.9, "symmetry_number": 0.5, "searched": {"relaxations by the learned potential": 264, "constitutions ranked by DFT": 15, "forms that DFT began to relax": 14}, "B3LYP-D4_harmonic_wavenumbers_cm⁻¹": "30 95 96 111 127 129 137 153 162 175 178 190 212 247 270 306 324 424 471 482 510 582 619 695 729 1576 1578 3729 3734 3787 3788 3803 3810", "B3LYP-D4_atoms_Å": "Mo 0.000 0.000 0.000; Cl -2.321 0.505 -0.635; Cl -0.445 -2.271 0.988; O 0.647 1.866 -0.562; O 0.504 -0.798 -1.815; O 2.121 -0.320 0.653; O -0.367 0.894 2.057; H -0.012 2.364 -1.067; H 0.051 1.762 2.185; H 0.194 -1.712 -1.902; H 2.229 -1.037 1.301; H -0.082 0.353 2.812; H 2.545 0.460 1.051", "its_clusters_with_outer_waters": [{"hydrogen_bonds_given_to_the_outer_waters": 5, "hydrogen_bonds_taken_from_them": 6, "ωB97M-V_charge_on_them_e": -0.17, "B3LYP-D4_bonds_to_the_centre_Å": {"Cl": [2.472, 2.496], "OH": [2.082, 2.089], "H₂O": [2.221, 2.223]}, "ωB97M-V_chemical_potential_less_that_with_no_outer_waters_kJ_per_mol": -30.7}], "the_first_cluster's_B3LYP-D4_atoms_Å": "Mo 0.000 0.000 0.000; Cl -2.446 -0.181 -0.308; Cl 0.276 -2.399 0.630; O -0.041 2.053 -0.383; O 0.399 -0.400 -2.003; O 2.184 0.245 0.340; O -0.270 0.522 2.142; H -0.504 2.383 -1.173; H -0.435 1.495 2.239; H -0.092 -1.153 -2.363; H 2.673 -0.159 -0.429; H 0.568 0.340 2.650; H 2.411 1.213 0.278; O 3.158 2.208 -2.762; H 2.249 2.100 -3.148; H 3.680 2.665 -3.438; O -0.647 3.208 1.869; H 0.161 3.690 2.142; H -0.428 2.876 0.942; O 2.979 2.473 4.102; H 2.686 3.136 3.430; H 3.942 2.573 4.152; O 0.641 1.649 -3.641; H -0.032 2.303 -3.356; H 0.501 0.856 -3.037; O 3.076 -0.571 -2.065; H 3.305 0.330 -2.375; H 2.086 -0.605 -2.178; O 2.166 0.017 3.170; H 2.507 0.885 3.502; H 2.448 -0.025 2.235; O 2.012 4.194 2.200; H 2.279 5.125 2.220; H 2.275 3.855 1.309; O -1.193 3.524 -2.647; H -2.090 3.595 -2.229; H -0.760 4.371 -2.462; O -3.301 2.583 1.067; H -2.483 2.936 1.472; H -3.040 1.697 0.735; O 2.401 2.887 -0.152; H 1.427 2.674 -0.322; H 2.818 2.839 -1.040; O -3.627 3.673 -1.435; H -3.943 4.585 -1.350; H -3.524 3.346 -0.505; O 0.437 0.952 -6.281; H 1.329 1.066 -6.640; H 0.516 1.209 -5.328"}], "run_times": ["a search by a learned potential (OrbMol-v2, with a cheap continuum), with single points and forces by B3LYP-D4 in C-PCM water in PySCF, 3 runs (12 to 16 atoms): 150 to 266 s each on 8 vCPUs (AMD EPYC).", "relaxation of the likeliest forms by B3LYP-D4 in C-PCM water, in PySCF, 6 runs (12 to 16 atoms): 246 to 472 s each on 8 vCPUs (AMD EPYC, Intel Xeon).", "a search by a learned potential (OrbMol-v2, with a cheap continuum and a closed-shell stand-in for the centre), with single points and forces by B3LYP-D4 in C-PCM water in PySCF, 3 runs (12 to 13 atoms): 143 to 281 s each on 8 vCPUs (AMD EPYC, Intel Xeon).", "a search by a learned potential (OrbMol-v2, with a cheap continuum), with single points by B3LYP-D4 in C-PCM water in PySCF (3 atoms): 18 s on 8 vCPUs (AMD EPYC).", "relaxation of the likeliest forms by B3LYP-D4 in C-PCM water, in PySCF (3 atoms): 17 s on 4 vCPUs (AMD EPYC).", "vibrations by B3LYP-D4 in C-PCM water, in PySCF, 3 runs (2 to 9 atoms): 5 to 188 s each on 4 vCPUs (AMD EPYC).", "def2-TZVPD single points in PySCF, in four functionals in SMD water, and in ωB97M-V also in C-PCM and a vacuum, 13 runs (2 to 13 atoms): 5 to 532 s each on 4 vCPUs (AMD EPYC, Intel Xeon).", "vibrations by B3LYP-D4 in C-PCM water, in PySCF, 3 runs (9 to 13 atoms): 113 to 198 s each on 16 vCPUs (AMD EPYC).", "a search of outer waters by a learned potential (OrbMol-v2, with a cheap continuum), 3 runs (45 to 49 atoms): 653 to 989 s each on 32 vCPUs (AMD EPYC).", "relaxation with outer waters by B3LYP-D4 in C-PCM water, in PySCF, 6 runs (45 to 49 atoms): 720 to 1,983 s each on 16 vCPUs (AMD EPYC, Intel Xeon).", "a search of outer waters by a learned potential (OrbMol-v2, with a cheap continuum), with a closed-shell stand-in for the centre, 3 runs (45 to 49 atoms): 865 to 1,215 s each on 32 vCPUs (AMD EPYC).", "def2-TZVPD single points in PySCF, in three functionals in SMD water, 3 runs (45 to 49 atoms): 720 to 1,361 s each on 16 vCPUs (AMD EPYC).", "vibrations with outer waters by B3LYP-D4 in C-PCM water, in PySCF, 6 runs (48 to 49 atoms): 1,198 to 1,963 s each on 32 vCPUs (AMD EPYC).", "relaxation by B3LYP-D4 in C-PCM water, in PySCF (2 atoms): 17 s on 4 vCPUs (AMD EPYC)."]}